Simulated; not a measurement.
{"fragment": "F", "formula": "F", "covered_by": "F*, 12 in the cell, or 7.6 a nm²", "face": "MnP-type RhSi(011)", "about": "Part of a network of reactions for the thermal atomic layer deposition of RhSi on itself. The slab was cut from the crystal at rev-vdW-DF2's lattice (a = 5.570, b = 3.107, c = 6.393 Å), and is 7.0 Å thick, with its lowest 50% of atoms held and Si outermost. In rev-vdW-DF2 it had the lowest surface energy of 38 endings of 9 low-index faces that aren't polar, each in its smallest cell, at chemical potentials midway between those of the film's equilibria with its two neighbouring solids. In rev-vdW-DF2's tests of this slab with Cl, CO and an adatom, a finer k-mesh than the energies' moved an energy of adsorption by up to 0.02 eV (1.2%), and more held layers by 0.05 eV (3.8%), where the percentages are of those energies' mean size. The film is taken to be this form of the crystal, though it may grow in another, or be amorphous.", "method": "Plane-wave PAW DFT in our DFT code. rev-vdW-DF2 made the structures and vibrations, from starts that learned potentials proposed, and r²SCAN+rVV10, optB88-vdW and RPBE are single points on those structures. optB88-vdW is close kin to rev-vdW-DF2, so their agreement shows little. RPBE has no dispersion, so it binds large fragments too weakly, to the slab and to each other. A star marks what is adsorbed. Energies are electronic, with no zero-point energy unless they say so. PET-MAD ran with D3 dispersion. The slab is Rh48Si48, with its lowest 48 atoms held, in a cell of 1.58 nm² by 22.5 Å, with a dipole correction. Its k-mesh is 2×2 shifted for structures and 2×2 shifted for energies, which are extrapolated from a Gaussian smearing of 0.2 eV. Each energy had a search for lower electronic states. rev-vdW-DF2's also tested for a magnet, and the other methods have spin only where it found one. In a bond or a structure the slab's atoms are marked (s) and the layer's (l), and z is from the slab's highest atom under the layer alone. Atoms count as bonded within 1.22 times the sum of their covalent radii plus 0.1 Å, and hollows of different stacking aren't told apart. Wavenumbers are with the slab held still, so by the reduced mass the stretch of a bond to one of its atoms is too low, by up to about half where that atom is much the lighter. The layer is held still too, so the stretch of a heavy atom's bond to one of its light atoms can be several times too low. The layer's copies are spectators, and whatever the equation names is added to them. Every structure has that same count, which stay whole on the slab but are arranged anew, and its energy is taken against the layer alone, as its own search arranged it, which needn't be the lowest way. What is added can squeeze the spectators into the rest of a small cell, which can cost more than on a wide face at this coverage. Only a metal atom that is added, bare or in a complex, may bond to spectators, and not if one of its ligands is their like. Any other bond to one counts as another species, and so as another step. Whether such a layer would form, or last at a process's temperature, isn't tested here.", "the_layer_alone_in_rev-vdW-DF2": {"copies_by_their_bonds": {"F to 1 Si": 10, "F to 1 Rh and 1 Si": 2}, "it_rebuilds_the_face": "It moves atoms of the slab by up to about 0.9 Å."}, "known_errors": ["Against 9 binding energies of H, O and small molecules on Ru, Rh and Ir, derived from measurements, the mean absolute error was 0.33 eV (29% of the mean size) in rev-vdW-DF2, 0.49 (43%) in r²SCAN+rVV10, 0.33 (29%) in optB88-vdW and 0.29 (25%) in RPBE. In rev-vdW-DF2, all of them were too strong. RPBE's error is mostly that of NH₃ and two alkanes, which it binds too weakly or not at all. In rev-vdW-DF2, 7 differences between them of over 0.2 eV (0.61 on average) were 25% off, and 100% had the right sign. So rev-vdW-DF2 missed our pass mark (0.2 eV and 25%, with differences under 50% off and 85% right in sign). Trends between faces are barely tested. No measured case had a halogen, a precursor or a large ligand, or was on Mo or a compound.", "That check is of clean faces. Among spectators only two values were checked, water's binding among O on Ru and CO's barrier to burning among O on Rh (with 0.44 of a layer, against the measured 0.5), and the mean absolute error was 0.18 eV (20% of the mean size) in rev-vdW-DF2, 0.33 (37%) in r²SCAN+rVV10, 0.18 (21%) in optB88-vdW and 0.27 (30%) in RPBE. These are too few for a pass.", "A lower arrangement may exist. A fragment that is no step's reactant has seldom had such a start.", "Of 161 random states and tops on covered faces, a search twice as long from another seed found one lower by over 0.1 eV for 29 (18%), by 1.12 eV at most, and only a higher one for 25. It found one for 1 of the 2 that had none.", "In 14 random cases with no spin in the narrower cells, VASP's r²SCAN+rVV10 gave the saddles' heights over their two ends within 0.008 eV of this program's on average (1.0% of their mean size), and 0.04 eV at worst."], "search": "The learned potential PET-MAD relaxed 116 starts, and then 64 changes to the lowest. Some were set aside, as one of the slab's atoms left its site (4 starts). Another learned potential relaxed the lowest again. DFT relaxed 5 of the proposed structures.", "reaction": "F(g) → F*", "its_energy_eV": {"covered": {"rev-vdW-DF2": -4.97, "r²SCAN+rVV10": -4.94, "optB88-vdW": -5.06, "RPBE": -4.59, "range": "0.47 eV, 10% of their mean size (0.12 eV without RPBE)", "signs": "agree"}, "clean": {"rev-vdW-DF2": -5.49, "r²SCAN+rVV10": -5.41, "optB88-vdW": -5.49, "RPBE": -5.09}}, "rise_from_the_clean_face_eV": {"rev-vdW-DF2": 0.52, "r²SCAN+rVV10": 0.47, "optB88-vdW": 0.43, "RPBE": 0.5, "range": "0.09 eV, 19% of their mean size (0.09 eV without RPBE)", "signs": "agree"}, "in_rev-vdW-DF2": {"bonded": "F to 1 Si", "bonded_on_the_clean_face": "F to 1 Si", "bonds_to_the_slab_Å": {"F1–Si(s)": [1.61]}, "bader_charge_e": -0.84, "work_function_eV": {"the_layer_alone": 6.7, "with_it": 6.73}, "to_the_nearest_spectators_Å": ["F1–F(l) 3.65", "F1–F(l) 3.70", "F1–F(l) 4.44"], "structure_Å": "F1 0.00 0.00 1.21; Si(s) 0.20 -0.13 -0.38; F(l) 1.97 3.04 0.79; F(l) -1.02 -3.55 1.15; F(l) 4.08 1.75 1.21"}, "notes_on_the_results": {"doubts": ["F*, with the layer, moves an atom of the slab by about 1.67 Å, so it doesn't simply lie on the face as that was cut.", "In rev-vdW-DF2 1 of 5 starts of F* didn't stay as they were. The lowest of those moved an atom of the surface by 1.8 Å, 0.04 eV above the given state."]}, "run_times": ["a search for a fragment's layers with the learned potential PET-MAD (128 atoms): 7,575 s on 16 vCPUs (AMD EPYC).", "anneals by molecular dynamics, and relaxations with a learned potential, and not DFT (108 atoms): 127 s on one shared H100.", "relaxations with a learned potential, and not DFT, 2 runs (108 to 109 atoms): 2 to 3 s each on one shared H100.", "rev-vdW-DF2 relaxation of a slab in our DFT code, 10 runs (108 to 109 atoms): 81 to 334 s each on 16 vCPUs (AMD EPYC, Intel Xeon).", "rev-vdW-DF2 single point on a slab in our DFT code, with a search for lower electronic states, 3 runs (108 to 109 atoms): 106 to 442 s each on 16 vCPUs (AMD EPYC, Intel Xeon).", "a search for a fragment's poses with the learned potential PET-MAD (97 atoms): 79 s on 16 vCPUs (AMD EPYC).", "a search for a fragment's poses among spectators with the learned potential PET-MAD (109 atoms): 622 s on 16 vCPUs (AMD EPYC).", "r²SCAN+rVV10 single point on a slab in our DFT code, with a search for lower electronic states, 2 runs (108 to 109 atoms): 198 to 242 s each on 16 vCPUs (AMD EPYC).", "optB88-vdW single point on a slab in our DFT code, with a search for lower electronic states, 2 runs (108 to 109 atoms): 43 to 60 s each on 16 vCPUs (AMD EPYC).", "RPBE single point on a slab in our DFT code, with a search for lower electronic states, 2 runs (108 to 109 atoms): 22 to 34 s each on 16 vCPUs (AMD EPYC).", "rev-vdW-DF2 force constants of an adsorbate by finite differences in our DFT code (109 atoms): 139 s on 16 vCPUs (AMD EPYC)."]}